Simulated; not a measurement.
{"formula": "Ag2Au", "space_group": "Immm", "property": "optical response and colour of a metal", "method": {"name": "r²SCAN", "program": "dft", "known_error": "In our tests on 21 metals, its reflectance near 633 nm missed the measured one by 4 percentage points in the median, but by 19 to 28 in copper, TiN and AuAl₂, and in an earlier test by 38 in VN."}, "notes": ["The spectrum is that of independent particles, without local fields or spin–orbit coupling. The free electrons' damping isn't calculated, but taken as 0.1 eV. The transitions between bands are smeared by 0.1 eV, and their lifetimes, which would smooth peaks and dips, are left out.", "A reflectance is a flat surface's at normal incidence, and the colour is that of its mirror reflection in daylight. They and ε are means over polarisations. The film is free-standing and has that mean ε, and the sunlight is AM1.5G. The sphere is far smaller than the wavelength, and a value for a range is a mean over photon energy. The dip is the lowest clear local minimum from 390 to 750 nm, and its place is only rough.", "r²SCAN puts the filled d bands of Ag and Au too high, so any transitions from them begin too low, in a true metal by some tenths of an eV.", "The lowest plasmon is taken as the first energy at which ε₁ rises through zero with an ε₂ under 2, or under 5 if that zero is sharp."], "structure": {"cell": {"a": 2.883, "b": 4.149, "c": 8.702}, "sites": [["Ag", "4i", 0, 0, 0.3332], ["Au", "2a", 0, 0, 0]], "relaxed_in": "r²SCAN", "starting_structure": "a calculated one from the Alexandria database"}, "values": {"unscreened_plasma_energy_of_free_electrons_eV": 8.32, "least_unscreened_plasma_energy_over_polarisations_eV": 7.99, "polarisation_of_plasmon_and_onset": "none, as they are those of the mean ε", "lowest_plasmon_eV": null, "interband_onset_eV": null, "reflectance_percent": {"450 nm": 59, "550 nm": 91, "633 nm": 93, "650 nm": 93}, "permittivity_at_633_nm": {"ε1": -16, "ε2": 2.5}, "dip_in_reflectance": {"wavelength_nm": 420, "reflectance_percent": 30}, "interband_ε2": {"0.5 eV": 25, "0.75 eV": 37, "1 eV": 16, "1.25 eV": 6.6, "1.5 eV": 3.6, "2 eV": 1.5, "3 eV": 3.9, "5 eV": 4.3}, "plasmonic_quality_−ε1/ε2_at_633_nm": 6.5, "colour_CIELAB": {"L*": 96, "a*": -8, "b*": 24, "C*": 25}, "sunlight_absorbed_by_an_opaque_piece_percent": 14, "daylight_through_a_10_nm_film_percent": 60, "width_of_hyperbolic_range_eV": 0.0, "absorption_of_a_small_sphere_in_water_um2_per_um3": {"400 to 700 nm": 44, "700 to 1350 nm": 0.84}, "mean_interband_ε2_from_800_to_2500_nm": 18}, "ground_state": {"method": "r²SCAN", "program": "dft", "energy_above_hull_meV_per_atom": 0, "magnetic_order": "none"}, "notes_on_the_results": {"notes": ["The free electrons' plasma energy is 8.32 eV (8.6 along a, 8.0 along b and 8.4 along c). The mean ε₁ first rises through zero at 6.38 eV, but with an ε₂ of 2.7 that is too damped to count as a plasmon. With such a loss a zero counts only if its width is under a fifth of its energy, and this one's width is 5.00 eV. The mean ε has no plasmon up to 23 eV.", "Up to 8 eV, the mean ε₂ of the transitions between bands has a local peak of 6.2 at 3.8 eV. It is already over 1 at 0.3 eV, the lowest energy that is looked at, so no onset is given.", "At 633 nm, depending on the polarisation, it reflects 96% along a, 91% along b and 93% along c, a contrast of 4 points by the unrounded values.", "Between 0.5 and 5 eV, a small sphere of it in water absorbs with its most prominent peak at 2.69 eV, where its cross-section for each volume is 172 μm² per μm³ and ε is −3.6 + 1.3i for the polarisation that absorbs most. The sphere's plasmon needs ε₁ near −3.5 and a small ε₂.", "From 2.98 eV to 3.79 eV, ε₁ is negative for one polarisation and positive for another. But to count as hyperbolic it has to be larger in size than ε₂ in both, and no such range is 0.05 eV wide. Within that stretch it comes nearest at 3.52 eV, where ε is −1.2 + 5.5i along a, −0.15 + 6.0i along b and 0.81 + 5.9i along c."]}, "run_times": {"this_property": ["r²SCAN single point with independent-particle optics (3 atoms, 1,125 k-points, 17 empty bands): 7.8 min on 4 vCPUs (AMD EPYC)."]}}